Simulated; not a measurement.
{"formula": "Pd2AgGa6", "space_group": "C2/m", "property": "electric field gradients and quadrupole couplings", "method": {"name": "r²SCAN", "program": "our DFT code", "known_error": "In our tests on 74 crystals, 83 quadrupole couplings of various elements lay typically 10% from the measured ones, and within 25% four times in five, though small ones can be far off."}, "notes": ["The gradients are for atoms at rest. Vzz is the tensor's principal value of largest size. A coupling is the size of eQVzz/h, for the isotope's tabulated quadrupole moment Q (Stone, IAEA, INDC(NDS)-0833, 2021). A site's number counts its element's sites in the structure's order.", "The gradient at Pd is what is left of large parts that cancel. In our repeats of gradients over 0.3 × 10²¹ V/m² that passed our other checks, our DFT code's and VASP's sizes differed by over a quarter at 3 of 36 sites of Pd and 12 of 55 of Pt."], "caution": "Some of these results are doubtful; see the notes after them.", "values": {"sites": {"Pd": {"Vzz_1e21_V_per_m2": 1.86, "asymmetry": 0.97, "isotope": "105Pd", "quadrupole_coupling_size_MHz": 29.7, "highest_NQR_line_MHz": 7.89}, "Ag": {"Vzz_1e21_V_per_m2": -3.79, "asymmetry": 0.98}, "Ga1": {"Vzz_1e21_V_per_m2": -11.1, "asymmetry": 0.06, "Vzz_axis": "towards a neighbouring Ga", "isotope": "69Ga", "quadrupole_coupling_size_MHz": 45.8, "highest_NQR_line_MHz": 22.9}, "Ga2": {"Vzz_1e21_V_per_m2": -9.89, "asymmetry": 0.07, "Vzz_axis": "towards a neighbouring Ga", "isotope": "69Ga", "quadrupole_coupling_size_MHz": 40.9, "highest_NQR_line_MHz": 20.5}, "Ga3": {"Vzz_1e21_V_per_m2": -11.9, "asymmetry": 0.09, "Vzz_axis": "towards a neighbouring Ga", "isotope": "69Ga", "quadrupole_coupling_size_MHz": 49.0, "highest_NQR_line_MHz": 24.6}}}, "structure": {"cell": {"a": 14.098, "b": 3.294, "c": 7.516, "beta": 119.94}, "sites": [["Pd", "4i", 0.3363, 0, 0.6707], ["Ag", "2a", 0, 0, 0], ["Ga", "4i", 0.0338, 0, 0.3775], ["Ga", "4i", 0.2975, 0, 0.2998], ["Ga", "4i", 0.3563, 0, 0.037]], "relaxed_in": "r²SCAN", "starting_structure": "a calculated one from the Alexandria database"}, "ground_state": {"method": "r²SCAN", "program": "our DFT code", "energy_above_hull_meV_per_atom": 91, "magnetic_order": "none"}, "notes_on_the_results": {"notes": ["By Löwdin's projections, Ga1's p orbital along the axis of Vzz holds 0.85 electrons, and the two across it 0.61 each on average; Ga2's p orbital along the axis of Vzz holds 0.80 electrons, and the two across it 0.61 each on average; Ga3's p orbital along the axis of Vzz holds 0.85 electrons, and the two across it 0.60 each on average. These counts move charge from anions to cations, so they compare only between sites with like neighbours, and to about 0.03 electron. In our tests such counts followed large changes of a gradient, but not always those of about 10%.", "At Pd and Ag, a coarser mesh of k-points may change the gradient by up to a quarter, or by 0.04 × 10²¹ V/m² where it is small.", "Where the asymmetry is near 1, Vzz's sign and axis say little."]}, "run_times": {"this_property": ["Our DFT code, r²SCAN single point with electric field gradients, 2 runs (9 atoms): 15 s (1,440 k-points) and 38 s (3,267 k-points) on 16 vCPUs (AMD EPYC).", "Our DFT code, r²SCAN single point (9 atoms, 640 k-points): 13 s on 16 vCPUs (AMD EPYC).", "Together these used 18 vCPU-minutes."]}}